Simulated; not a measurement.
{"formula": "La2RuRhB2N2", "space_group": "P-4m2", "property": "Mössbauer parameters", "of": {"nucleus": "99Ru"}, "method": {"name": "r²SCAN", "program": "dft", "known_error": "In our tests its isomer shifts missed 11 measured ones by 0.06 mm/s on average, of a range of 1.9."}, "notes": ["The parameters are for atoms at rest. Velocities are for the γ ray of 89.4 keV. The coupling is eQVzz, for the excited level's tabulated quadrupole moment Q of +231 mb (Stone, IAEA, INDC(NDS)-0833, 2021).", "The isomer shift is against Ru metal, from the density at the nucleus by a straight line that is fitted to the measured shifts of 11 sites. Four of those are complex ions, which we calculated in salts of our own choice. We haven't compared this nucleus's calculated couplings with measured ones."], "structure": {"cell": {"a": 3.839, "c": 7.623}, "sites": [["La", "2g", 0, 0.5, 0.3266], ["Ru", "1a", 0, 0, 0], ["Rh", "1b", 0.5, 0.5, 0], ["B", "2g", 0, 0.5, 0.8493], ["N", "2g", 0, 0.5, 0.6564]], "relaxed_in": "r²SCAN", "starting_structure": "a calculated one from the Open Quantum Materials Database"}, "values": {"sites": {"Ru": {"isomer_shift_mm_per_s": -0.08, "quadrupole_coupling_mm_per_s": 0.98, "Vzz_1e21_V_per_m2": 12.6, "asymmetry": 0, "Vzz_axis": "along c"}}}, "ground_state": {"method": "r²SCAN", "program": "dft", "energy_above_hull_meV_per_atom": 15, "magnetic_order": "none"}, "notes_on_the_results": {"notes": ["By Löwdin's projections, Ru's d orbitals hold 7.35 electrons, and dxy + dx²−y² − (dxz + dyz)/2 − dz² is −0.31, with z along the axis of Vzz. These counts move charge from anions to cations, so they compare only between sites with like neighbours, and to about 0.03 electron. A positive imbalance makes Vzz more positive, but uneven p orbitals, which aren't counted, often outweigh it."]}, "run_times": {"this_property": ["r²SCAN single point with electric field gradients (8 atoms, 3,388 k-points): 22 s on 16 vCPUs (AMD EPYC).", "r²SCAN single point with electric field gradients (8 atoms, 1,690 k-points): 35 s on 4 vCPUs (AMD EPYC).", "r²SCAN single point (8 atoms, 810 k-points): 31 s on 4 vCPUs (AMD EPYC).", "Together these used 10 vCPU-minutes."]}}